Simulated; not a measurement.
{"material": "amorphous Ti₀.₆P₀.₄O₂.₂ on 4H-SiC", "family": "amorphous insulators on GaN and silicon carbide", "design": {"channel": "4H-SiC", "host": "Ti", "guest": "P", "share": 0.4, "nitrogen": 0}, "what": "one periodic stack of amorphous Ti₀.₆P₀.₄O₂.₂ and 4H-SiC(0001), with two interfaces", "formula": "Ti18C120H24O78P12Si120", "method": "Quenched from the melt with the learned potential PET-MAD, and partly relaxed in r²SCAN with the channel's inner planes held. The barriers use this stack's line-up, HSE06 edges for the channel, and dielectric-dependent PBE0 edges for the vibrating glass. The channel is two mirrored halves, whose backs are capped with hydrogen and face each other across a gap.", "check_against_measurements": {"summary": "Barriers for holes were compared with 18 photoemission values from three groups, mostly of simple oxides on GaN. A change of insulator within one group's values was 0.63 eV off, against 1.03 eV for predicting no change, but among the metal oxides alone it was hardly better than predicting no change. Barriers for electrons failed the same check (1.6 eV off, no better than no change), and oxynitrides, the interface's own dipole and the other properties are unchecked.", "properties": {"barrier for holes": {"bar": "missed, with an error in a change of 0.63 eV, where 0.5 was allowed and predicting no change gives 1.03", "least_change_taken_as_resolved": "0.65 eV"}}, "failed": {"barrier for electrons": "an error in a change of 1.63 eV, against a bar of 0.50 and 1.60 for predicting no change"}}, "known_limit": "Against 12 measured cases on GaN and SiC, ten of this method's conduction edges were within about 0.8 eV, as often high as low. MgO's was about 3 eV too low, and that of an oxide of Al and Ti 1.5 eV too high. So a change in the barrier for electrons between insulators was no better than predicting none.", "caveats": ["By our own rule, a cell is partly crystallised if its cations' strongest Bragg peak is over half a perfect crystal's. Glassy ones have 0.15 to 0.4 of it, and some lie between.", "The hybrid's gaps of these glasses can miss those of real films by about 2 eV either way. Silica's is 9.9 eV against a measured 8.9 (Afanas'ev and Stesmans, 2000), and MgO's barriers on GaN are 2.3 eV for holes and 0.1 for electrons, against a measured 1.2 and 2.8 (Supardan and colleagues, 2019)."], "quench_ps": 13.8, "partly_crystallised": false, "strongest_bragg_peak_of_the_cations": 0.277, "barriers_ev": {"electrons": 0.912, "holes": 1.871}, "r2scan_gap_at_one_k_point_ev": 1.409, "largest_force_left_ev_angstrom": 0.044, "structure_from_learned_potential": {"lattice_angstrom": [[9.228, 5.328, 0.0], [-9.228, 5.328, 0.0], [0.0, 0.0, 45.473]], "sites_fractional": [["Si", 0.9967, 0.5043, 0.603], ["Si", 0.1665, 0.8364, 0.602], ["Si", 0.996, 0.0014, 0.6064], ["Si", 0.1705, 0.341, 0.6041], ["Si", 0.3364, 0.6728, 0.6037], ["Si", 0.331, 0.1621, 0.6042], ["Si", 0.4998, 0.5063, 0.6039], ["Si", 0.6647, 0.8364, 0.6026], ["Si", 0.503, 0.0008, 0.6], ["Si", 0.6676, 0.3367, 0.6044], ["Si", 0.8306, 0.6671, 0.6034], ["Si", 0.8335, 0.1716, 0.6013], ["C", 0.1673, 0.6695, 0.5898], ["C", 0.3336, 0.0011, 0.5883], ["C", 0.1658, 0.1681, 0.5913], ["C", 0.3345, 0.5054, 0.5891], ["C", 0.4998, 0.8335, 0.5874], ["C", 0.4971, 0.3338, 0.5914], ["C", 0.667, 0.6699, 0.589], ["C", 0.8331, 0.0029, 0.5895], ["C", 0.6672, 0.1714, 0.5882], ["C", 0.831, 0.5023, 0.5884], ["C", 0.9983, 0.8356, 0.5901], ["C", 0.0022, 0.3385, 0.5894], ["Si", 0.1669, 0.667, 0.5477], ["Si", 0.3331, 0.0003, 0.547], ["Si", 0.1664, 0.1668, 0.5485], ["Si", 0.3337, 0.5011, 0.5477], ["Si", 0.4998, 0.8325, 0.5468], ["Si", 0.4992, 0.3333, 0.5484], ["Si", 0.6666, 0.667, 0.5476], ["Si", 0.8336, 0.0003, 0.5477], ["Si", 0.6671, 0.168, 0.547], ["Si", 0.8326, 0.5004, 0.5474], ["Si", 0.9992, 0.8337, 0.548], ["Si", 0.0008, 0.3345, 0.5476], ["C", 0.1667, 0.5, 0.5336], ["C", 0.3333, 0.8333, 0.5336], ["C", 0.1667, 1.0, 0.5336], ["C", 0.3333, 0.3333, 0.5336], ["C", 0.5, 0.6667, 0.5336], ["C", 0.5, 0.1667, 0.5336], ["C", 0.6667, 0.5, 0.5336], ["C", 0.8333, 0.8333, 0.5336], ["C", 0.6667, 1.0, 0.5336], ["C", 0.8333, 0.3333, 0.5336], ["C", 0.0, 0.6667, 0.5336], ["C", 0.0, 0.1667, 0.5336], ["Si", 0.1667, 0.5, 0.4919], ["Si", 0.3333, 0.8333, 0.4919], ["Si", 0.1667, 1.0, 0.4919], ["Si", 0.3333, 0.3333, 0.4919], ["Si", 0.5, 0.6667, 0.4919], ["Si", 0.5, 0.1667, 0.4919], ["Si", 0.6667, 0.5, 0.4919], ["Si", 0.8333, 0.8333, 0.4919], ["Si", 0.6667, 1.0, 0.4919], ["Si", 0.8333, 0.3333, 0.4919], ["Si", 0.0, 0.6667, 0.4919], ["Si", 0.0, 0.1667, 0.4919], ["C", 0.1667, 0.6667, 0.478], ["C", 0.3333, 0.0, 0.478], ["C", 0.1667, 0.1667, 0.478], ["C", 0.3333, 0.5, 0.478], ["C", 0.5, 0.8333, 0.478], ["C", 0.5, 0.3333, 0.478], ["C", 0.6667, 0.6667, 0.478], ["C", 0.8333, 0.0, 0.478], ["C", 0.6667, 0.1667, 0.478], ["C", 0.8333, 0.5, 0.478], ["C", 0.0, 0.8333, 0.478], ["C", 0.0, 0.3333, 0.478], ["Si", 0.1667, 0.6667, 0.4365], ["Si", 0.3333, 0.0, 0.4365], ["Si", 0.1667, 0.1667, 0.4365], ["Si", 0.3333, 0.5, 0.4365], ["Si", 0.5, 0.8333, 0.4365], ["Si", 0.5, 0.3333, 0.4365], ["Si", 0.6667, 0.6667, 0.4365], ["Si", 0.8333, 0.0, 0.4365], ["Si", 0.6667, 0.1667, 0.4365], ["Si", 0.8333, 0.5, 0.4365], ["Si", 0.0, 0.8333, 0.4365], ["Si", 0.0, 0.3333, 0.4365], ["C", 1.0, 0.5, 0.4228], ["C", 0.1667, 0.8333, 0.4228], ["C", 0.0, 0.0, 0.4228], ["C", 0.1667, 0.3333, 0.4228], ["C", 0.3333, 0.6667, 0.4228], ["C", 0.3333, 0.1667, 0.4228], ["C", 0.5, 0.5, 0.4228], ["C", 0.6667, 0.8333, 0.4228], ["C", 0.5, 1.0, 0.4228], ["C", 0.6667, 0.3333, 0.4228], ["C", 0.8333, 0.6667, 0.4228], ["C", 0.8333, 0.1667, 0.4228], ["Si", 1.0, 0.5, 0.3812], ["Si", 0.1667, 0.8333, 0.3812], ["Si", 0.0, 0.0, 0.3812], ["Si", 0.1667, 0.3333, 0.3812], ["Si", 0.3333, 0.6667, 0.3812], ["Si", 0.3333, 0.1667, 0.3812], ["Si", 0.5, 0.5, 0.3812], ["Si", 0.6667, 0.8333, 0.3812], ["Si", 0.5, 1.0, 0.3812], ["Si", 0.6667, 0.3333, 0.3812], ["Si", 0.8333, 0.6667, 0.3812], ["Si", 0.8333, 0.1667, 0.3812], ["C", 0.1667, 0.6667, 0.3673], ["C", 0.3333, 0.0, 0.3673], ["C", 0.1667, 0.1667, 0.3673], ["C", 0.3333, 0.5, 0.3673], ["C", 0.5, 0.8333, 0.3673], ["C", 0.5, 0.3333, 0.3673], ["C", 0.6667, 0.6667, 0.3673], ["C", 0.8333, 0.0, 0.3673], ["C", 0.6667, 0.1667, 0.3673], ["C", 0.8333, 0.5, 0.3673], ["C", 0.0, 0.8333, 0.3673], ["C", 0.0, 0.3333, 0.3673], ["H", 0.1667, 0.6667, 0.3438], ["H", 0.3333, 0.0, 0.3438], ["H", 0.1667, 0.1667, 0.3438], ["H", 0.3333, 0.5, 0.3438], ["H", 0.5, 0.8333, 0.3438], ["H", 0.5, 0.3333, 0.3438], ["H", 0.6667, 0.6667, 0.3438], ["H", 0.8333, 0.0, 0.3438], ["H", 0.6667, 0.1667, 0.3438], ["H", 0.8333, 0.5, 0.3438], ["H", 0.0, 0.8333, 0.3438], ["H", 0.0, 0.3333, 0.3438], ["Si", 0.0012, 0.5057, 0.9997], ["Si", 0.1678, 0.8357, 0.0034], ["Si", 0.9975, 0.0056, 0.0014], ["Si", 0.1656, 0.3345, 0.0009], ["Si", 0.3337, 0.6743, 0.0006], ["Si", 0.3309, 0.1583, 0.9988], ["Si", 0.5036, 0.5056, 0.9979], ["Si", 0.6606, 0.8361, 1.0], ["Si", 0.5048, 0.0036, 0.0036], ["Si", 0.668, 0.3361, 0.9982], ["Si", 0.8385, 0.6783, 0.9986], ["Si", 0.8367, 0.1712, 0.0012], ["C", 0.1658, 0.6682, 0.0149], ["C", 0.3358, 0.0016, 0.0155], ["C", 0.1689, 0.1686, 0.0134], ["C", 0.3342, 0.503, 0.0117], ["C", 0.4989, 0.8348, 0.0161], ["C", 0.4975, 0.3329, 0.011], ["C", 0.6675, 0.6706, 0.0126], ["C", 0.8305, 0.0016, 0.0142], ["C", 0.672, 0.1738, 0.0141], ["C", 0.8327, 0.5055, 0.0122], ["C", 0.0018, 0.8408, 0.0145], ["C", 0.0017, 0.3379, 0.0143], ["Si", 0.1665, 0.6666, 0.0559], ["Si", 0.3337, 0.0005, 0.0564], ["Si", 0.1675, 0.1668, 0.0555], ["Si", 0.3339, 0.5006, 0.0548], ["Si", 0.4998, 0.8331, 0.0564], ["Si", 0.4994, 0.3333, 0.0544], ["Si", 0.6667, 0.667, 0.0548], ["Si", 0.8323, 0.9998, 0.0557], ["Si", 0.6683, 0.1686, 0.0557], ["Si", 0.8329, 0.501, 0.0546], ["Si", 0.9996, 0.8345, 0.0558], ["Si", 0.0002, 0.3343, 0.0557], ["C", 0.1667, 0.5, 0.0691], ["C", 0.3333, 0.8333, 0.0691], ["C", 0.1667, 1.0, 0.0691], ["C", 0.3333, 0.3333, 0.0691], ["C", 0.5, 0.6667, 0.0691], ["C", 0.5, 0.1667, 0.0691], ["C", 0.6667, 0.5, 0.0691], ["C", 0.8333, 0.8333, 0.0691], ["C", 0.6667, 1.0, 0.0691], ["C", 0.8333, 0.3333, 0.0691], ["C", 0.0, 0.6667, 0.0691], ["C", 0.0, 0.1667, 0.0691], ["Si", 0.1667, 0.5, 0.1107], ["Si", 0.3333, 0.8333, 0.1107], ["Si", 0.1667, 1.0, 0.1107], ["Si", 0.3333, 0.3333, 0.1107], ["Si", 0.5, 0.6667, 0.1107], ["Si", 0.5, 0.1667, 0.1107], ["Si", 0.6667, 0.5, 0.1107], ["Si", 0.8333, 0.8333, 0.1107], ["Si", 0.6667, 1.0, 0.1107], ["Si", 0.8333, 0.3333, 0.1107], ["Si", 0.0, 0.6667, 0.1107], ["Si", 0.0, 0.1667, 0.1107], ["C", 0.1667, 0.6667, 0.1246], ["C", 0.3333, 0.0, 0.1246], ["C", 0.1667, 0.1667, 0.1246], ["C", 0.3333, 0.5, 0.1246], ["C", 0.5, 0.8333, 0.1246], ["C", 0.5, 0.3333, 0.1246], ["C", 0.6667, 0.6667, 0.1246], ["C", 0.8333, 0.0, 0.1246], ["C", 0.6667, 0.1667, 0.1246], ["C", 0.8333, 0.5, 0.1246], ["C", 0.0, 0.8333, 0.1246], ["C", 0.0, 0.3333, 0.1246], ["Si", 0.1667, 0.6667, 0.1661], ["Si", 0.3333, 0.0, 0.1661], ["Si", 0.1667, 0.1667, 0.1661], ["Si", 0.3333, 0.5, 0.1661], ["Si", 0.5, 0.8333, 0.1661], ["Si", 0.5, 0.3333, 0.1661], ["Si", 0.6667, 0.6667, 0.1661], ["Si", 0.8333, 0.0, 0.1661], ["Si", 0.6667, 0.1667, 0.1661], ["Si", 0.8333, 0.5, 0.1661], ["Si", 0.0, 0.8333, 0.1661], ["Si", 0.0, 0.3333, 0.1661], ["C", 1.0, 0.5, 0.1798], ["C", 0.1667, 0.8333, 0.1798], ["C", 0.0, 0.0, 0.1798], ["C", 0.1667, 0.3333, 0.1798], ["C", 0.3333, 0.6667, 0.1798], ["C", 0.3333, 0.1667, 0.1798], ["C", 0.5, 0.5, 0.1798], ["C", 0.6667, 0.8333, 0.1798], ["C", 0.5, 1.0, 0.1798], ["C", 0.6667, 0.3333, 0.1798], ["C", 0.8333, 0.6667, 0.1798], ["C", 0.8333, 0.1667, 0.1798], ["Si", 1.0, 0.5, 0.2215], ["Si", 0.1667, 0.8333, 0.2215], ["Si", 0.0, 0.0, 0.2215], ["Si", 0.1667, 0.3333, 0.2215], ["Si", 0.3333, 0.6667, 0.2215], ["Si", 0.3333, 0.1667, 0.2215], ["Si", 0.5, 0.5, 0.2215], ["Si", 0.6667, 0.8333, 0.2215], ["Si", 0.5, 1.0, 0.2215], ["Si", 0.6667, 0.3333, 0.2215], ["Si", 0.8333, 0.6667, 0.2215], ["Si", 0.8333, 0.1667, 0.2215], ["C", 0.1667, 0.6667, 0.2354], ["C", 0.3333, 0.0, 0.2354], ["C", 0.1667, 0.1667, 0.2354], ["C", 0.3333, 0.5, 0.2354], ["C", 0.5, 0.8333, 0.2354], ["C", 0.5, 0.3333, 0.2354], ["C", 0.6667, 0.6667, 0.2354], ["C", 0.8333, 0.0, 0.2354], ["C", 0.6667, 0.1667, 0.2354], ["C", 0.8333, 0.5, 0.2354], ["C", 0.0, 0.8333, 0.2354], ["C", 0.0, 0.3333, 0.2354], ["H", 0.1667, 0.6667, 0.2589], ["H", 0.3333, 0.0, 0.2589], ["H", 0.1667, 0.1667, 0.2589], ["H", 0.3333, 0.5, 0.2589], ["H", 0.5, 0.8333, 0.2589], ["H", 0.5, 0.3333, 0.2589], ["H", 0.6667, 0.6667, 0.2589], ["H", 0.8333, 0.0, 0.2589], ["H", 0.6667, 0.1667, 0.2589], ["H", 0.8333, 0.5, 0.2589], ["H", 0.0, 0.8333, 0.2589], ["H", 0.0, 0.3333, 0.2589], ["O", 0.216, 0.419, 0.8669], ["O", 0.5775, 0.1474, 0.9018], ["O", 0.485, 0.8793, 0.7073], ["Ti", 0.6361, 0.8416, 0.7205], ["O", 0.2885, 0.7362, 0.856], ["O", 0.6118, 0.1547, 0.7454], ["O", 0.7909, 0.8382, 0.6915], ["O", 0.3404, 0.9292, 0.9271], ["O", 0.6588, 0.5217, 0.6865], ["O", 0.0709, 0.7735, 0.7702], ["O", 0.5284, 0.8672, 0.7613], ["Ti", 0.8357, 0.4994, 0.6629], ["O", 0.8295, 0.2033, 0.7758], ["O", 0.1889, 0.3674, 0.6395], ["Ti", 0.3044, 0.5774, 0.8816], ["O", 0.5059, 0.7223, 0.861], ["P", 0.8261, 0.1772, 0.6706], ["P", 0.4364, 0.7685, 0.7845], ["O", 0.3232, 0.1247, 0.641], ["O", 0.2763, 0.7423, 0.7829], ["O", 0.938, 0.5736, 0.6953], ["O", 0.6821, 0.0473, 0.6798], ["P", 0.9765, 0.0302, 0.8215], ["O", 0.9617, 0.6871, 0.9104], ["Ti", 0.0114, 0.4643, 0.7144], ["Ti", 0.5007, 0.8653, 0.664], ["O", 0.6556, 0.3449, 0.8449], ["O", 0.0218, 0.3153, 0.734], ["O", 0.836, 0.4076, 0.7452], ["Ti", 0.4846, 0.8582, 0.9453], ["O", 0.01, 0.5157, 0.9644], ["O", 0.8915, 0.9181, 0.8946], ["Ti", 0.9517, 0.1395, 0.7511], ["O", 0.5492, 0.4162, 0.9155], ["O", 0.515, 0.5167, 0.9617], ["Ti", 0.9336, 0.0754, 0.8757], ["O", 0.9505, 0.1593, 0.6816], ["O", 0.5812, 0.4676, 0.8056], ["Ti", 0.5647, 0.566, 0.7711], ["O", 0.1499, 0.6414, 0.7359], ["P", 0.5448, 0.55, 0.9273], ["O", 0.7825, 0.1234, 0.8817], ["Ti", 0.9005, 0.7971, 0.9246], ["O", 0.0061, 0.1808, 0.918], ["O", 0.4856, 0.8536, 0.815], ["O", 0.8142, 0.6557, 0.64], ["P", 0.7465, 0.271, 0.763], ["O", 0.5114, 0.694, 0.6827], ["O", 0.6534, 0.8326, 0.6387], ["O", 0.3495, 0.6877, 0.6403], ["O", 0.4227, 0.5676, 0.9156], ["O", 0.458, 0.1957, 0.7053], ["P", 0.2392, 0.9627, 0.9436], ["O", 0.8644, 0.717, 0.964], ["O", 0.3141, 0.1123, 0.9627], ["Ti", 0.6539, 0.3212, 0.9218], ["O", 0.0314, 0.0604, 0.7246], ["O", 0.7646, 0.7014, 0.7771], ["O", 0.9774, 0.8847, 0.8189], ["O", 0.3491, 0.3957, 0.6931], ["Ti", 0.66, 0.6745, 0.6652], ["P", 0.447, 0.8125, 0.8482], ["Ti", 0.4622, 0.0392, 0.7196], ["O", 0.8455, 0.3187, 0.6838], ["O", 0.6805, 0.3458, 0.6399], ["O", 0.9832, 0.5186, 0.6383], ["O", 0.0068, 0.1026, 0.7916], ["O", 0.8354, 0.0002, 0.8376], ["O", 0.1381, 0.3066, 0.9643], ["O", 0.6909, 0.6827, 0.9218], ["P", 0.6228, 0.0446, 0.8881], ["O", 0.0835, 0.1163, 0.8473], ["P", 0.9995, 0.1752, 0.9504], ["O", 0.7776, 0.9978, 0.7378], ["P", 0.1966, 0.7692, 0.7555], ["O", 0.6352, 0.8428, 0.9648], ["O", 0.586, 0.6779, 0.7383], ["Ti", 0.3028, 0.5026, 0.6679], ["O", 0.5187, 0.0092, 0.9682], ["O", 0.2977, 0.9204, 0.7432], ["O", 0.5103, 0.9883, 0.6351], ["O", 0.1667, 0.5791, 0.9088], ["P", 0.6833, 0.4125, 0.8158], ["Ti", 0.4962, 0.3816, 0.7078], ["O", 0.175, 0.8517, 0.6386], ["O", 0.6724, 0.3041, 0.7901], ["Ti", 0.9153, 0.7241, 0.795], ["O", 0.8355, 0.1876, 0.637], ["O", 0.4335, 0.6257, 0.7888], ["O", 0.1159, 0.9589, 0.927], ["O", 0.5071, 0.4112, 0.7476], ["O", 0.1697, 0.8395, 0.9676], ["O", 0.9869, 0.9955, 0.6416], ["O", 0.8649, 0.1779, 0.9642], ["O", 0.5273, 0.9768, 0.8601], ["O", 0.1668, 0.507, 0.6891], ["O", 0.5826, 0.9178, 0.9093], ["Ti", 0.979, 0.0005, 0.6867], ["Ti", 0.0095, 0.5535, 0.9245], ["O", 0.3583, 0.9529, 0.6779], ["O", 0.5029, 0.5292, 0.6396], ["O", 0.1504, 0.9843, 0.6828], ["O", 0.3429, 0.6993, 0.9651], ["O", 0.8356, 0.397, 0.9128], ["P", 0.2528, 0.9821, 0.6602], ["O", 0.989, 0.0345, 0.9647], ["O", 0.6621, 0.3244, 0.9624], ["O", 0.8431, 0.5484, 0.8133]]}, "structure_after_r2scan": {"lattice_angstrom": [[9.228, 5.328, 0.0], [-9.228, 5.328, 0.0], [0.0, 0.0, 45.473]], "sites_fractional": [["Si", 0.9967, 0.501, 0.6026], ["Si", 0.1661, 0.833, 0.6013], ["Si", 0.9955, 0.9969, 0.6058], ["Si", 0.1704, 0.3373, 0.6036], ["Si", 0.3355, 0.6686, 0.6033], ["Si", 0.3313, 0.1582, 0.604], ["Si", 0.499, 0.502, 0.6034], ["Si", 0.664, 0.8324, 0.6023], ["Si", 0.5027, 0.9971, 0.5997], ["Si", 0.6679, 0.3329, 0.6039], ["Si", 0.8303, 0.6633, 0.603], ["Si", 0.8334, 0.1678, 0.6009], ["C", 0.1669, 0.6664, 0.5896], ["C", 0.3337, 0.998, 0.588], ["C", 0.1659, 0.1648, 0.5914], ["C", 0.3342, 0.5019, 0.5888], ["C", 0.4993, 0.83, 0.5872], ["C", 0.4971, 0.3304, 0.5913], ["C", 0.6667, 0.6665, 0.5889], ["C", 0.8326, 0.9996, 0.5894], ["C", 0.6672, 0.1679, 0.5881], ["C", 0.831, 0.4993, 0.5882], ["C", 0.998, 0.832, 0.5898], ["C", 0.0019, 0.3352, 0.5893], ["Si", 0.1668, 0.6664, 0.5476], ["Si", 0.3332, 0.9998, 0.5469], ["Si", 0.1664, 0.1661, 0.5485], ["Si", 0.3337, 0.5007, 0.5475], ["Si", 0.4997, 0.8319, 0.5467], ["Si", 0.4991, 0.3325, 0.5483], ["Si", 0.6666, 0.6666, 0.5475], ["Si", 0.8333, 0.9995, 0.5477], ["Si", 0.6669, 0.1674, 0.547], ["Si", 0.8326, 0.4998, 0.5473], ["Si", 0.999, 0.8329, 0.5479], ["Si", 0.0008, 0.3341, 0.5476], ["C", 0.1667, 0.5, 0.5336], ["C", 0.3333, 0.8333, 0.5336], ["C", 0.1667, 1.0, 0.5336], ["C", 0.3333, 0.3333, 0.5336], ["C", 0.5, 0.6667, 0.5336], ["C", 0.5, 0.1667, 0.5336], ["C", 0.6667, 0.5, 0.5336], ["C", 0.8333, 0.8333, 0.5336], ["C", 0.6667, 1.0, 0.5336], ["C", 0.8333, 0.3333, 0.5336], ["C", 0.0, 0.6667, 0.5336], ["C", 0.0, 0.1667, 0.5336], ["Si", 0.1667, 0.5, 0.4919], ["Si", 0.3333, 0.8333, 0.4919], ["Si", 0.1667, 1.0, 0.4919], ["Si", 0.3333, 0.3333, 0.4919], ["Si", 0.5, 0.6667, 0.4919], ["Si", 0.5, 0.1667, 0.4919], ["Si", 0.6667, 0.5, 0.4919], ["Si", 0.8333, 0.8333, 0.4919], ["Si", 0.6667, 1.0, 0.4919], ["Si", 0.8333, 0.3333, 0.4919], ["Si", 0.0, 0.6667, 0.4919], ["Si", 0.0, 0.1667, 0.4919], ["C", 0.1667, 0.6667, 0.478], ["C", 0.3333, 0.0, 0.478], ["C", 0.1667, 0.1667, 0.478], ["C", 0.3333, 0.5, 0.478], ["C", 0.5, 0.8333, 0.478], ["C", 0.5, 0.3333, 0.478], ["C", 0.6667, 0.6667, 0.478], ["C", 0.8333, 0.0, 0.478], ["C", 0.6667, 0.1667, 0.478], ["C", 0.8333, 0.5, 0.478], ["C", 0.0, 0.8333, 0.478], ["C", 0.0, 0.3333, 0.478], ["Si", 0.1667, 0.6667, 0.4365], ["Si", 0.3333, 0.0, 0.4365], ["Si", 0.1667, 0.1667, 0.4365], ["Si", 0.3333, 0.5, 0.4365], ["Si", 0.5, 0.8333, 0.4365], ["Si", 0.5, 0.3333, 0.4365], ["Si", 0.6667, 0.6667, 0.4365], ["Si", 0.8333, 0.0, 0.4365], ["Si", 0.6667, 0.1667, 0.4365], ["Si", 0.8333, 0.5, 0.4365], ["Si", 0.0, 0.8333, 0.4365], ["Si", 0.0, 0.3333, 0.4365], ["C", 1.0, 0.5, 0.4228], ["C", 0.1667, 0.8333, 0.4228], ["C", 0.0, 0.0, 0.4228], ["C", 0.1667, 0.3333, 0.4228], ["C", 0.3333, 0.6667, 0.4228], ["C", 0.3333, 0.1667, 0.4228], ["C", 0.5, 0.5, 0.4228], ["C", 0.6667, 0.8333, 0.4228], ["C", 0.5, 1.0, 0.4228], ["C", 0.6667, 0.3333, 0.4228], ["C", 0.8333, 0.6667, 0.4228], ["C", 0.8333, 0.1667, 0.4228], ["Si", 1.0, 0.5, 0.3812], ["Si", 0.1667, 0.8333, 0.3812], ["Si", 0.0, 0.0, 0.3812], ["Si", 0.1667, 0.3333, 0.3812], ["Si", 0.3333, 0.6667, 0.3812], ["Si", 0.3333, 0.1667, 0.3812], ["Si", 0.5, 0.5, 0.3812], ["Si", 0.6667, 0.8333, 0.3812], ["Si", 0.5, 1.0, 0.3812], ["Si", 0.6667, 0.3333, 0.3812], ["Si", 0.8333, 0.6667, 0.3812], ["Si", 0.8333, 0.1667, 0.3812], ["C", 0.1667, 0.6667, 0.3673], ["C", 0.3333, 0.0, 0.3673], ["C", 0.1667, 0.1667, 0.3673], ["C", 0.3333, 0.5, 0.3673], ["C", 0.5, 0.8333, 0.3673], ["C", 0.5, 0.3333, 0.3673], ["C", 0.6667, 0.6667, 0.3673], ["C", 0.8333, 0.0, 0.3673], ["C", 0.6667, 0.1667, 0.3673], ["C", 0.8333, 0.5, 0.3673], ["C", 0.0, 0.8333, 0.3673], ["C", 0.0, 0.3333, 0.3673], ["H", 0.1667, 0.6667, 0.3438], ["H", 0.3333, 0.0, 0.3438], ["H", 0.1667, 0.1667, 0.3438], ["H", 0.3333, 0.5, 0.3438], ["H", 0.5, 0.8333, 0.3438], ["H", 0.5, 0.3333, 0.3438], ["H", 0.6667, 0.6667, 0.3438], ["H", 0.8333, 0.0, 0.3438], ["H", 0.6667, 0.1667, 0.3438], ["H", 0.8333, 0.5, 0.3438], ["H", 0.0, 0.8333, 0.3438], ["H", 0.0, 0.3333, 0.3438], ["Si", 0.0005, 0.5021, 0.9992], ["Si", 0.1668, 0.8326, 0.0031], ["Si", 0.9971, 0.0025, 0.0013], ["Si", 0.1648, 0.3316, 0.0003], ["Si", 0.333, 0.6711, 0.9999], ["Si", 0.3295, 0.1551, 0.9984], ["Si", 0.5032, 0.5015, 0.9976], ["Si", 0.6606, 0.8335, 0.9995], ["Si", 0.5044, 0.0018, 0.003], ["Si", 0.6674, 0.3326, 0.9981], ["Si", 0.8378, 0.675, 0.9984], ["Si", 0.8361, 0.1681, 0.0008], ["C", 0.1652, 0.6652, 0.0145], ["C", 0.3352, 0.999, 0.0152], ["C", 0.1685, 0.1664, 0.0133], ["C", 0.3341, 0.5004, 0.0112], ["C", 0.4984, 0.8327, 0.0156], ["C", 0.497, 0.3298, 0.0108], ["C", 0.6667, 0.6676, 0.0124], ["C", 0.83, 0.999, 0.0141], ["C", 0.6716, 0.171, 0.014], ["C", 0.8325, 0.5026, 0.012], ["C", 0.0013, 0.838, 0.0144], ["C", 0.0012, 0.3353, 0.0139], ["Si", 0.1664, 0.666, 0.0557], ["Si", 0.3337, 0.0001, 0.0561], ["Si", 0.1675, 0.1665, 0.0552], ["Si", 0.3336, 0.5001, 0.0545], ["Si", 0.4995, 0.8328, 0.0561], ["Si", 0.4992, 0.3325, 0.0542], ["Si", 0.6665, 0.6666, 0.0546], ["Si", 0.8321, 0.9993, 0.0555], ["Si", 0.6684, 0.168, 0.0556], ["Si", 0.8328, 0.5004, 0.0544], ["Si", 0.9995, 0.8341, 0.0557], ["Si", 0.0, 0.3339, 0.0554], ["C", 0.1667, 0.5, 0.0691], ["C", 0.3333, 0.8333, 0.0691], ["C", 0.1667, 1.0, 0.0691], ["C", 0.3333, 0.3333, 0.0691], ["C", 0.5, 0.6667, 0.0691], ["C", 0.5, 0.1667, 0.0691], ["C", 0.6667, 0.5, 0.0691], ["C", 0.8333, 0.8333, 0.0691], ["C", 0.6667, 1.0, 0.0691], ["C", 0.8333, 0.3333, 0.0691], ["C", 0.0, 0.6667, 0.0691], ["C", 0.0, 0.1667, 0.0691], ["Si", 0.1667, 0.5, 0.1107], ["Si", 0.3333, 0.8333, 0.1107], ["Si", 0.1667, 1.0, 0.1107], ["Si", 0.3333, 0.3333, 0.1107], ["Si", 0.5, 0.6667, 0.1107], ["Si", 0.5, 0.1667, 0.1107], ["Si", 0.6667, 0.5, 0.1107], ["Si", 0.8333, 0.8333, 0.1107], ["Si", 0.6667, 1.0, 0.1107], ["Si", 0.8333, 0.3333, 0.1107], ["Si", 0.0, 0.6667, 0.1107], ["Si", 0.0, 0.1667, 0.1107], ["C", 0.1667, 0.6667, 0.1246], ["C", 0.3333, 0.0, 0.1246], ["C", 0.1667, 0.1667, 0.1246], ["C", 0.3333, 0.5, 0.1246], ["C", 0.5, 0.8333, 0.1246], ["C", 0.5, 0.3333, 0.1246], ["C", 0.6667, 0.6667, 0.1246], ["C", 0.8333, 0.0, 0.1246], ["C", 0.6667, 0.1667, 0.1246], ["C", 0.8333, 0.5, 0.1246], ["C", 0.0, 0.8333, 0.1246], ["C", 0.0, 0.3333, 0.1246], ["Si", 0.1667, 0.6667, 0.1661], ["Si", 0.3333, 0.0, 0.1661], ["Si", 0.1667, 0.1667, 0.1661], ["Si", 0.3333, 0.5, 0.1661], ["Si", 0.5, 0.8333, 0.1661], ["Si", 0.5, 0.3333, 0.1661], ["Si", 0.6667, 0.6667, 0.1661], ["Si", 0.8333, 0.0, 0.1661], ["Si", 0.6667, 0.1667, 0.1661], ["Si", 0.8333, 0.5, 0.1661], ["Si", 0.0, 0.8333, 0.1661], ["Si", 0.0, 0.3333, 0.1661], ["C", 1.0, 0.5, 0.1798], ["C", 0.1667, 0.8333, 0.1798], ["C", 0.0, 0.0, 0.1798], ["C", 0.1667, 0.3333, 0.1798], ["C", 0.3333, 0.6667, 0.1798], ["C", 0.3333, 0.1667, 0.1798], ["C", 0.5, 0.5, 0.1798], ["C", 0.6667, 0.8333, 0.1798], ["C", 0.5, 1.0, 0.1798], ["C", 0.6667, 0.3333, 0.1798], ["C", 0.8333, 0.6667, 0.1798], ["C", 0.8333, 0.1667, 0.1798], ["Si", 1.0, 0.5, 0.2215], ["Si", 0.1667, 0.8333, 0.2215], ["Si", 0.0, 0.0, 0.2215], ["Si", 0.1667, 0.3333, 0.2215], ["Si", 0.3333, 0.6667, 0.2215], ["Si", 0.3333, 0.1667, 0.2215], ["Si", 0.5, 0.5, 0.2215], ["Si", 0.6667, 0.8333, 0.2215], ["Si", 0.5, 1.0, 0.2215], ["Si", 0.6667, 0.3333, 0.2215], ["Si", 0.8333, 0.6667, 0.2215], ["Si", 0.8333, 0.1667, 0.2215], ["C", 0.1667, 0.6667, 0.2354], ["C", 0.3333, 0.0, 0.2354], ["C", 0.1667, 0.1667, 0.2354], ["C", 0.3333, 0.5, 0.2354], ["C", 0.5, 0.8333, 0.2354], ["C", 0.5, 0.3333, 0.2354], ["C", 0.6667, 0.6667, 0.2354], ["C", 0.8333, 0.0, 0.2354], ["C", 0.6667, 0.1667, 0.2354], ["C", 0.8333, 0.5, 0.2354], ["C", 0.0, 0.8333, 0.2354], ["C", 0.0, 0.3333, 0.2354], ["H", 0.1667, 0.6667, 0.2589], ["H", 0.3333, 0.0, 0.2589], ["H", 0.1667, 0.1667, 0.2589], ["H", 0.3333, 0.5, 0.2589], ["H", 0.5, 0.8333, 0.2589], ["H", 0.5, 0.3333, 0.2589], ["H", 0.6667, 0.6667, 0.2589], ["H", 0.8333, 0.0, 0.2589], ["H", 0.6667, 0.1667, 0.2589], ["H", 0.8333, 0.5, 0.2589], ["H", 0.0, 0.8333, 0.2589], ["H", 0.0, 0.3333, 0.2589], ["O", 0.2197, 0.398, 0.8647], ["O", 0.5725, 0.1285, 0.9], ["O", 0.485, 0.868, 0.7066], ["Ti", 0.625, 0.8146, 0.7212], ["O", 0.2904, 0.7106, 0.854], ["O", 0.6007, 0.126, 0.7451], ["O", 0.789, 0.8218, 0.6901], ["O", 0.339, 0.9244, 0.927], ["O", 0.6584, 0.5063, 0.6858], ["O", 0.066, 0.7479, 0.7718], ["O", 0.5193, 0.8304, 0.7599], ["Ti", 0.836, 0.4881, 0.6627], ["O", 0.8194, 0.1724, 0.7746], ["O", 0.1901, 0.3624, 0.639], ["Ti", 0.3013, 0.5532, 0.881], ["O", 0.5085, 0.6997, 0.8616], ["P", 0.8267, 0.165, 0.6701], ["P", 0.4308, 0.736, 0.7841], ["O", 0.324, 0.1175, 0.6409], ["O", 0.2754, 0.7215, 0.7838], ["O", 0.9369, 0.557, 0.6959], ["O", 0.6828, 0.0352, 0.6786], ["P", 0.9684, 0.0029, 0.8216], ["O", 0.9606, 0.6716, 0.9099], ["Ti", 0.0068, 0.4437, 0.7143], ["Ti", 0.5031, 0.8574, 0.6628], ["O", 0.6445, 0.3101, 0.8444], ["O", 0.0143, 0.2894, 0.7331], ["O", 0.8253, 0.3777, 0.7444], ["Ti", 0.4851, 0.8549, 0.9455], ["O", 0.0082, 0.5067, 0.9637], ["O", 0.8873, 0.901, 0.8944], ["Ti", 0.9468, 0.1152, 0.7505], ["O", 0.5467, 0.3956, 0.9157], ["O", 0.5148, 0.5058, 0.9613], ["Ti", 0.9337, 0.0597, 0.8757], ["O", 0.9513, 0.1466, 0.6808], ["O", 0.5745, 0.4379, 0.8051], ["Ti", 0.5572, 0.5335, 0.77], ["O", 0.1436, 0.6142, 0.7377], ["P", 0.5425, 0.531, 0.927], ["O", 0.7769, 0.1008, 0.8813], ["Ti", 0.898, 0.7818, 0.9243], ["O", 0.003, 0.1701, 0.9178], ["O", 0.492, 0.8221, 0.8142], ["O", 0.8123, 0.6473, 0.6397], ["P", 0.7371, 0.2419, 0.7625], ["O", 0.5095, 0.6818, 0.6827], ["O", 0.6497, 0.8231, 0.6385], ["O", 0.3497, 0.6805, 0.64], ["O", 0.417, 0.5403, 0.9145], ["O", 0.4608, 0.1807, 0.7033], ["P", 0.2363, 0.9562, 0.9435], ["O", 0.8631, 0.7119, 0.9636], ["O", 0.3102, 0.1066, 0.9621], ["Ti", 0.6487, 0.299, 0.9221], ["O", 0.0257, 0.0399, 0.7239], ["O", 0.7607, 0.6694, 0.7761], ["O", 0.9619, 0.8539, 0.8201], ["O", 0.3521, 0.3818, 0.6915], ["Ti", 0.6588, 0.6596, 0.6651], ["P", 0.4503, 0.7877, 0.8476], ["Ti", 0.4517, 0.0174, 0.7189], ["O", 0.8456, 0.3059, 0.6834], ["O", 0.6819, 0.3397, 0.6394], ["O", 0.9837, 0.5131, 0.6381], ["O", 0.9995, 0.0716, 0.7915], ["O", 0.8309, 0.982, 0.8378], ["O", 0.1372, 0.3015, 0.9636], ["O", 0.6875, 0.6627, 0.9204], ["P", 0.617, 0.024, 0.8871], ["O", 0.0776, 0.0905, 0.847], ["P", 0.9986, 0.1685, 0.9502], ["O", 0.7716, 0.9714, 0.7365], ["P", 0.1909, 0.7442, 0.7567], ["O", 0.6366, 0.8393, 0.9642], ["O", 0.5834, 0.6457, 0.7371], ["Ti", 0.3035, 0.4927, 0.6676], ["O", 0.5212, 0.0094, 0.9675], ["O", 0.2884, 0.8922, 0.7428], ["O", 0.5097, 0.9822, 0.6348], ["O", 0.1547, 0.5503, 0.9065], ["P", 0.6746, 0.3815, 0.8157], ["Ti", 0.4959, 0.3645, 0.7068], ["O", 0.1736, 0.8458, 0.6379], ["O", 0.6648, 0.2746, 0.7897], ["Ti", 0.9064, 0.6938, 0.7961], ["O", 0.8372, 0.181, 0.6367], ["O", 0.4207, 0.5898, 0.7872], ["O", 0.1123, 0.948, 0.9263], ["O", 0.4989, 0.3786, 0.7473], ["O", 0.1679, 0.8335, 0.9673], ["O", 0.9839, 0.9843, 0.6411], ["O", 0.864, 0.1722, 0.9637], ["O", 0.5272, 0.9539, 0.8584], ["O", 0.1639, 0.4904, 0.6893], ["O", 0.5708, 0.8956, 0.9083], ["Ti", 0.975, 0.9847, 0.6855], ["Ti", 0.0039, 0.5347, 0.9236], ["O", 0.3549, 0.9388, 0.6772], ["O", 0.5009, 0.5213, 0.6391], ["O", 0.1507, 0.976, 0.6823], ["O", 0.3419, 0.694, 0.9642], ["O", 0.8295, 0.3772, 0.9121], ["P", 0.2531, 0.9742, 0.6597], ["O", 0.9896, 0.0293, 0.9645], ["O", 0.6632, 0.317, 0.9623], ["O", 0.8351, 0.5163, 0.8135]]}, "definitions": "The barrier for holes is the channel's valence edge less the insulator's, and that for electrons is the insulator's conduction edge less the channel's. By our own rule, the glass's valence edge passes over one filled level for every 20 anions, which in oxides usually puts it 0.2 to 0.7 eV under the highest, and with nitrogen can put it further. Its conduction edge passes over up to as many empty levels that are spread over fewer than ten atoms.", "run_times": ["r²SCAN and HSE06 on the channel's crystal (8 atoms): 8 s on 16 vCPUs (Intel Xeon).", "melt, quench and vibrations of the glass with PET-MAD, 6 runs (112 atoms): 2,794 to 4,199 s each on 4 vCPUs (AMD EPYC).", "r²SCAN relaxation of the glass in the DFT code, 6 runs (112 atoms): 216 to 617 s each on 16 vCPUs (AMD EPYC, Intel Xeon).", "levels of the glass in the DFT code, once with HSE06 and twice with dielectric-dependent PBE0, 6 runs (112 atoms): 343 to 1,052 s each on 16 vCPUs (AMD EPYC, Intel Xeon).", "melt and quench of the insulator on the channel with PET-MAD, 10 runs (276 atoms): 837 to 1,934 s each on 16 vCPUs (AMD EPYC, Intel Xeon).", "r²SCAN relaxation of the stack in the DFT code, 10 runs (372 atoms): 273 to 814 s each on 16 vCPUs (Intel Xeon)."]}